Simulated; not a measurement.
{"formula": "PbGa2UBr8", "space_group": "P2/m", "property": "refractive index and optical absorption", "method": {"name": "r²SCAN+U by independent particles, moved to HSE06's gap, without excitons, local fields, phonons or spin–orbit coupling", "program": "dft", "known_error": "We have no test on magnets, and in our tests on 54 other crystals with direct gaps over 1.2 eV, it missed the refractive index measured below the gap by 3% on average."}, "notes": ["Spin–orbit coupling, which is left out, splits a partly filled f shell, and may change the gap and this spectrum markedly.", "The onsets share the error of HSE06's gap. We have no test on such magnets, and in our tests on four magnetic dioxides of actinides HSE06 missed the measured gap by 0.3 eV on average.", "Coordinates of k are in the reciprocal axes of the conventional cell.", "The remaining notes are on the crystal's structure and ground state.", "The ground state's moments on uranium are the spins alone, without the orbital moments that spin–orbit coupling brings. The real moments on uranium, and their order, may be quite different, or they may vanish.", "In our tests on UO₂, CeO₂ and CeF₃, the gap in r²SCAN+U was about 1 to 3 eV too narrow (against the measured gaps in Chen and Kaltsoyannis, J. Phys. Chem. C 126, 11426, 2022; Lukens et al., Chemical Science, 2023; and Itoh et al., Journal of Luminescence, 2009).", "r²SCAN+U can choose the wrong magnetic order, or give one to a crystal that really has none."], "caution": "The crystal's structure or ground state is in some doubt; see the notes after the results.", "structure": {"cell": {"a": 6.925, "b": 8.87, "c": 7.229, "beta": 92.06}, "sites": [["Pb", "1a", 0, 0, 0], ["Ga", "2l", 0.5, 0.2333, 0.5], ["U", "1b", 0, 0.5, 0], ["Br", "2m", 0.2619, 0, 0.3427], ["Br", "2n", 0.2184, 0.5, 0.3211], ["Br", "4o", 0.2341, 0.2662, 0.8584]], "relaxed_in": "r²SCAN+U (U = 1 eV on uranium)", "starting_structure": "a calculated one from the Alexandria database"}, "values": {"refractive_index_at_long_wavelengths": 2.04, "electronic_permittivity": 4.17, "refractive_index_at_589_nm": 2.21, "refractive_index_at_589_nm_by_polarisation": {"at 42° from a": 2.07, "at 8° from b": 2.17, "at 44° from c": 2.39}, "birefringence_at_long_wavelengths": 0.174, "birefringence_at_589_nm": 0.32, "abbe_number": null, "onset_of_direct_absorption_at_1_per_μm_eV": 2.23, "onset_above_band_gap_eV": 0.14, "onset_of_direct_absorption_at_10_per_μm_eV": 4.26, "direct_absorption_at_589_nm_per_μm": 0, "efficiency_of_an_ideal_solar_cell_0.5_μm_thick_by_direct_absorption_percent": 17.0}, "ground_state": {"method": "r²SCAN+U", "program": "dft", "energy_above_hull_meV_per_atom": 114, "magnetic_order": "ferromagnetic", "kind_of_order_is_decided_in_this_method": false}, "notes_on_the_results": {"notes": ["Every transition is moved up by 0.89 eV, which makes the least direct gap 2.11 eV, as in HSE06. That is also its band gap, to within 0.02 eV.", "The transition across r²SCAN+U's least direct gap, at the zone-boundary point k = (0.5, 0, 0), is weak: its Kane energy 2|p|²/m is 0.02 eV, as a mean over polarisations. The first transition at that point whose mean Kane energy is 1 eV or more lies 2.43 eV higher.", "Some polarisation reaches 1 per μm at 2.18 eV, and at 2.38 eV all of them do, a spread of 0.20 eV. The first polarisation lies at 48° from c and the last at 40° from c, 82° apart.", "Up to 9 eV, the mean ε₂, smoothed by 0.1 eV, has peaks of 0.76 at 2.5 eV, 0.86 at 3.7 eV, 4.3 at 4.8 eV and 7.4 at 6.5 eV.", "The mean index rises by 0.0438 from 656 to 486 nm, for an Abbe number of 27.8, which doesn't count, since the crystal absorbs at or near those wavelengths.", "Sunlight (AM1.5G) offers 12.6 mA/cm² above the band gap of 2.09 eV, of which a film 500 nm thick on a mirror, with no reflection at its front, absorbs 10.3. With only the radiative loss of a perfect absorber with that gap, a film's efficiency would be 17.0%.", "In a magnet one shift for all transitions is crude, and those within an ion's own shell, which colour many such crystals, are missing. Its magnetic order, with its orbitals, has less symmetry than the given structure, and so adds to any difference between polarisations. Domains, or warmth, would average that part out. With Pb and uranium, spin–orbit coupling could lower the edge by anything from almost nothing to about 1.2 eV, and no value from this spectrum is corrected for that. If p, d or f levels of Pb and uranium form a band edge, spin–orbit coupling mixes them, which can brighten a weak or forbidden transition, though not one that parity forbids, and can shrink the spread between polarisations. r²SCAN+U misplaces the f levels of uranium, so the transitions from or to them are unreliable.", "The remaining notes are on the crystal's structure and ground state.", "The magnetic order is undecided, since the lowest states are too close to rank with confidence.", "The gap depends on the order: in r²SCAN+U and on the same k-points, another state, with opposed spins and no net moment, has a gap that is 0.05 eV wider.", "An order of the f orbitals shifts atoms by up to 0.02 Å, which is averaged out in the structure that is given."]}, "run_times": {"this_property": ["HSE06 single point with band energies, 2 runs (12 atoms, 20 k-points, bands at 8 k-points, spin-polarised): 14 to 20 min each on 16 vCPUs (Intel Xeon).", "PBEsol+U single point, 2 runs (12 atoms, 8 k-points, spin-polarised): 25 to 79 s each on 4 vCPUs (Intel Xeon).", "PBEsol+U search for the lowest filling of the orbitals (12 atoms, 8 k-points, spin-polarised, light settings): 3.7 min on 4 vCPUs (Intel Xeon).", "r²SCAN+U single point with independent-particle optics, 2 runs (12 atoms, 96 k-points, spin-polarised): 5.1 min (1 k-point for the optics, 33 empty bands) and 26 min (87 empty bands, k·p interpolation between the k-points) on 16 vCPUs (Intel Xeon).", "Together these used 18 vCPU-hours."]}}